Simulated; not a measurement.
{"formula": "C4N4Te", "space_group": "P2_12_12_1", "property": "electric field gradients and quadrupole couplings", "method": {"name": "r²SCAN+rVV10", "program": "dft", "known_error": "In our tests on 74 crystals, 83 quadrupole couplings of various elements lay typically 10% from the measured ones, and within 25% four times in five, though small ones can be far off."}, "notes": ["The gradients are for atoms at rest. Vzz is the tensor's principal value of largest size. A coupling is the size of eQVzz/h, for the isotope's tabulated quadrupole moment Q (Stone, IAEA, INDC(NDS)-0833, 2021). A site's number counts its element's sites in the structure's order.", "Spin–orbit coupling is left out, which can move the gradients at and beside Te. In our tests it moved some heavy elements' by next to nothing, and Bi's in Bi₂Se₃ by over half."], "caution": "Some of these results are doubtful; see the notes after them.", "structure": {"cell": {"a": 5.932, "b": 7.63, "c": 12.539}, "sites": [["C", "4a", -0.0026, 0.089, 0.0847], ["C", "4a", 0.0046, 0.7053, 0.1001], ["C", "4a", 0.171, 0.8109, 0.1511], ["C", "4a", 0.1684, 1.0014, 0.1445], ["N", "4a", 0.1328, 0.1191, 0.4389], ["N", "4a", 0.1465, 0.6521, 0.4642], ["N", "4a", 0.166, 0.2608, 0.7048], ["N", "4a", 0.1719, 0.9141, 0.6931], ["Te", "4a", 0.0422, 0.5781, 0.7316]], "relaxed_in": "r²SCAN+rVV10", "starting_structure": "a measured one from the Crystallography Open Database"}, "values": {"sites": {"C1": {"Vzz_1e21_V_per_m2": -3.17, "asymmetry": 0.04}, "C2": {"Vzz_1e21_V_per_m2": -3.28, "asymmetry": 0.05}, "C3": {"Vzz_1e21_V_per_m2": -1.25, "asymmetry": 0.56}, "C4": {"Vzz_1e21_V_per_m2": -1.18, "asymmetry": 0.73}, "N1": {"Vzz_1e21_V_per_m2": -8.6, "asymmetry": 0.08, "Vzz_axis": "towards a neighbouring C", "isotope": "14N", "quadrupole_coupling_size_MHz": 4.25, "highest_NQR_line_MHz": 3.27}, "N2": {"Vzz_1e21_V_per_m2": -8.8, "asymmetry": 0.07, "Vzz_axis": "towards a neighbouring C", "isotope": "14N", "quadrupole_coupling_size_MHz": 4.35, "highest_NQR_line_MHz": 3.33}, "N3": {"Vzz_1e21_V_per_m2": -6.02, "asymmetry": 0.67, "Vzz_axis": "at 56° to its shortest bond (to C)", "isotope": "14N", "quadrupole_coupling_size_MHz": 2.97, "highest_NQR_line_MHz": 2.73}, "N4": {"Vzz_1e21_V_per_m2": -6.71, "asymmetry": 0.55, "Vzz_axis": "at 53° to its shortest bond (to C)", "isotope": "14N", "quadrupole_coupling_size_MHz": 3.32, "highest_NQR_line_MHz": 2.95}, "Te": {"Vzz_1e21_V_per_m2": 75.4, "asymmetry": 0.97}}}, "ground_state": {"method": "r²SCAN+rVV10", "program": "dft", "energy_above_hull_meV_per_atom": 544, "magnetic_order": "none"}, "notes_on_the_results": {"notes": ["By Löwdin's projections, N1's p orbital along the axis of Vzz holds 1.50 electrons, and the two across it 1.08 each on average; N2's p orbital along the axis of Vzz holds 1.50 electrons, and the two across it 1.07 each on average; N4's p orbital along the axis of Vzz holds 1.53 electrons, and the two across it 1.21 each on average. These counts move charge from anions to cations, so they compare only between sites with like neighbours, and to about 0.03 electron. In our tests such counts followed large changes of a gradient, but not always those of about 10%.", "Where the asymmetry is near 1, Vzz's sign and axis say little.", "The remaining notes are on the crystal's structure and ground state.", "Its volume ends 6% smaller than in the measured structure from which it began. The calculation leaves out thermal and zero-point expansion.", "In our tests on crystals of molecules, so narrow a gap in r²SCAN+rVV10 was typically 25 to 40% narrower than HSE06's, which may itself be too narrow."]}, "run_times": {"this_property": ["r²SCAN+rVV10 single point with electric field gradients (36 atoms, 105 k-points): 27 s on 16 vCPUs (Intel Xeon).", "r²SCAN+rVV10 single point (36 atoms, 105 k-points): 25 s on 16 vCPUs (AMD EPYC).", "Together these used 14 vCPU-minutes."]}}